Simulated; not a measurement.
{"formula": "Y3MgCo8", "space_group": "R3m", "property": "electric field gradients and quadrupole couplings", "method": {"name": "r²SCAN", "program": "dft", "known_error": "In our tests on 74 crystals, none a known magnet or with a U, 83 quadrupole couplings lay typically 10% from the measured ones, but small ones can be far off, and in four salts with nearly degenerate d orbitals Fe's Mössbauer splittings were mostly 1.6 to 3 times too large."}, "notes": ["The gradients are for atoms at rest. Vzz is the tensor's principal value of largest size. A coupling is the size of eQVzz/h, for the isotope's tabulated quadrupole moment Q (Stone, IAEA, INDC(NDS)-0833, 2021). A site's number counts its element's sites in the structure's order.", "The gradients are those of the magnetic state, whose order, uneven filling of the orbitals or slight distortion can give a site a gradient or an asymmetry that the structure's symmetry forbids. Where it makes a site's atoms differ, the largest is given. An NQR line leaves out the hyperfine field of that order, which would split it.", "The remaining notes are on the crystal's structure and ground state.", "r²SCAN puts the magnetic metals Cr, Fe and Co too low in energy beside many of their compounds, so one that has been made can seem unstable, most of all where that element is among its competing phases.", "r²SCAN can give a metal moments that are too large, or that the real one lacks, and can choose the wrong order."], "caution": "Some of these results are doubtful; see the notes after them.", "structure": {"cell": {"a": 5.026, "c": 24.683}, "sites": [["Y", "3a", 0, 0, 0], ["Y", "3a", 0, 0, 0.1285], ["Y", "3a", 0, 0, 0.5075], ["Mg", "3a", 0, 0, 0.629], ["Co", "3a", 0, 0, 0.3118], ["Co", "3a", 0, 0, 0.816], ["Co", "9b", 0.1624, 0.8376, 0.9004], ["Co", "9b", 0.167, 0.833, 0.3968]], "relaxed_in": "r²SCAN", "starting_structure": "a calculated one from the Alexandria database"}, "values": {"sites": {"Y1": {"Vzz_1e21_V_per_m2": 0.9, "asymmetry": 0.0}, "Y2": {"Vzz_1e21_V_per_m2": -1.71, "asymmetry": 0.0}, "Y3": {"Vzz_1e21_V_per_m2": -0.97, "asymmetry": 0.0}, "Mg": {"Vzz_1e21_V_per_m2": 0.02}, "Co1": {"Vzz_1e21_V_per_m2": 1.07, "asymmetry": 0.0, "Vzz_axis": "along c", "isotope": "59Co", "quadrupole_coupling_size_MHz": 10.9, "highest_NQR_line_MHz": 2.33}, "Co2": {"Vzz_1e21_V_per_m2": -2.94, "asymmetry": 0.0, "Vzz_axis": "along c", "isotope": "59Co", "quadrupole_coupling_size_MHz": 29.8, "highest_NQR_line_MHz": 6.39}, "Co3": {"Vzz_1e21_V_per_m2": -3.85, "asymmetry": 0.59, "Vzz_axis": "at 42° to its shortest bond (to Co)", "isotope": "59Co", "quadrupole_coupling_size_MHz": 39.1, "highest_NQR_line_MHz": 8.07}, "Co4": {"Vzz_1e21_V_per_m2": 1.56, "asymmetry": 0.8, "Vzz_axis": "at 52° to its shortest bond (to Co)", "isotope": "59Co", "quadrupole_coupling_size_MHz": 15.9, "highest_NQR_line_MHz": 3.17}}}, "ground_state": {"method": "r²SCAN", "program": "dft", "energy_above_hull_meV_per_atom": 50, "magnetic_order": "ferromagnetic"}, "notes_on_the_results": {"notes": ["By Löwdin's projections, Co2's d orbitals hold 7.81 electrons, and dxy + dx²−y² − (dxz + dyz)/2 − dz² is +0.13, with z along the axis of Vzz; Co3's d orbitals hold 7.82 electrons, and dxy + dx²−y² − (dxz + dyz)/2 − dz² is +0.09, with z along the axis of Vzz; Co4's d orbitals hold 7.79 electrons, and dxy + dx²−y² − (dxz + dyz)/2 − dz² is +0.02, with z along the axis of Vzz. These counts move charge from anions to cations, so they compare only between sites with like neighbours, and to about 0.03 electron. A positive imbalance makes Vzz more positive, but uneven p orbitals, which aren't counted, often outweigh it.", "At Y1, Y2, Y3 and Mg, a coarser mesh of k-points may change the gradient by up to a quarter, or by 0.04 × 10²¹ V/m² where it is small.", "At Mg the asymmetry comes out as 0.00, and 25Mg's coupling and highest NQR line as 0.1 and 0.03 MHz. Only Vzz is given as a value, and it shows only that the gradient is near zero, since in a metal so small a one may be mostly the k-mesh's noise."]}, "run_times": {"this_property": ["r²SCAN single point with electric field gradients, 2 runs (12 atoms, spin-polarised): 47 s (500 k-points) and 1.8 min (1,323 k-points) on 16 vCPUs (AMD EPYC).", "r²SCAN single point (12 atoms, 512 k-points, spin-polarised): 75 s on 16 vCPUs (AMD EPYC).", "Together these used 62 vCPU-minutes."]}}